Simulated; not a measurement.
{"formula": "SrTe3O8", "space_group": "P4_2/m", "property": "point defect", "of": {"defect": "F on O's site", "site": ["O", "8k", 0.1852, 0.5901, 0.1947]}, "method": {"name": "r²SCAN supercell at one k-point, searched from several starting structures in PBEsol, corrected for its size, and set against HSE06's band edges", "program": "VASP 6.6.1, with our DFT code for the band edges and the permittivity, and pydefect 0.10.1 for the correction"}, "notes": ["The remaining notes are on the crystal's structure and ground state.", "The gap in r²SCAN is typically 20 to 30% too narrow, by our tests."], "caution": "Some of these results are doubtful; see the notes after them.", "values": {"host_band_gap_eV": 3.72, "stable_charges": [1, -1], "transition_levels": [{"charges": "+1/-1", "above_valence_band_eV": 2.42, "below_conduction_band_eV": 1.3}], "formation_energy_with_fermi_level_at_valence_band_top_eV": {"+1": -1.31, "0": 1.52, "-1": 3.53}, "formation_energy_with_fermi_level_in_mid_gap_eV": 0.55, "growth_for_these_energies": {"favours_the_defect": "most", "chemical_potentials_from_elements_at_0_K_eV": {"F": -3.01, "O": -1.1}, "in_equilibrium_with": ["solid TeO₂ from the Materials Project", "solid SrF₂ from the Materials Project"]}, "capture_of_a_carrier": {"charge_before": -1, "captures": "hole", "zero_phonon_line_eV": 2.01, "relaxation_energy_eV": 1.04, "mean_phonon_energy_meV": 54, "huang_rhys_factor": 19.4, "classical_barrier_to_nonradiative_capture_eV": 0.22, "emission_peak_if_radiative_eV": 0.97, "emission_width_at_300_K_eV": 0.63}}, "structure": {"cell": {"a": 6.87, "c": 6.776}, "sites": [["Sr", "2e", 0, 0, 0.25], ["Te", "2c", 0, 0.5, 0], ["Te", "4j", 0.436, 0.2169, 0], ["O", "4j", 0.119, 0.2453, 0], ["O", "4j", 0.3231, 0.9541, 0], ["O", "8k", 0.1852, 0.5901, 0.1947]], "relaxed_in": "r²SCAN", "starting_structure": "a measured one from the Crystallography Open Database"}, "ground_state": {"method": "r²SCAN", "program": "our DFT code", "energy_above_hull_meV_per_atom": 0, "magnetic_order": "none"}, "notes_on_the_results": {"notes": ["Charges from +1 to −1 were calculated, in a supercell of 48 atoms whose images lie 9.6 Å apart. There, at one mean-value k-point, away from Γ, VASP relaxed 13 defect structures with PBEsol, and then, with r²SCAN, the best at each charge that the defect held. A relaxation stops, often at its first step in the second functional, once it is predicted to gain under 4 meV more in the first or 8 meV in the second, and that gain is counted. One that runs out of steps may have up to 50 meV left. The size correction (after Kumagai and Oba) uses a static permittivity of 19 to 30 by axis. Of three sites it is on the one that is lowest at a charge of +1, by 0.42 and 0.43 eV in PBEsol. Its other charges were started only there, and on another site its levels may differ.", "Aligned by the mean electrostatic potential, HSE06's valence-band top lies 0.51 eV below r²SCAN's, and its conduction-band bottom 0.28 eV above r²SCAN's, whose gap is 2.93 eV with the supercell's settings. These values leave out spin–orbit coupling, which narrows the ground state's gap by 0.03 eV. Unless it is said below, a deep level stays put while those edges move, so its depth changes by that edge's shift.", "The level (+1/−1) takes more than one electron at once (negative U), and there the charge 0 lies 0.41 eV higher.", "At a charge of +1, it has 2 Te at 2.03 to 2.37 Å, where O had 2 Te at 1.93 to 2.09 Å. At a charge of −1, it has 1 Te at 2.11 Å, where O had 2 Te at 1.93 to 2.09 Å (of which 1 Te is now 2.59 Å away), and lies 0.8 Å off the site.", "At a charge of −1 the defect can capture a hole from the valence-band top, which frees 2.01 eV. The atoms then move, by 3.5 amu^½ Å in mass-weighted distance, and give 1.04 eV to phonons, so the emission peaks at 0.97 eV. Of that relaxation, 0.31 eV is the correction for the cell's size, mostly for the ions' polarisation beyond it. The motion and its forces are only those within the cell. By the forces that set off that motion, the phonons' mean energy is 54 meV, and so the Huang–Rhys factor is 19. That makes the band 0.56 eV wide at half its height in the cold, and 0.63 eV at 300 K. The two states' parabolas cross 0.22 eV up, which is the classical barrier to capture without light. Any error in HSE06's gap passes into these energies. This capture is at the level (0/−1), 2.01 eV above the valence-band top and 1.71 eV below the conduction-band bottom. That isn't among the levels above, since the state at a charge of 0 misses being stable by 0.41 eV where it comes nearest. In that state, with one unpaired electron and 67% of the atoms' spin on one Te and three O, it has 2 Te at 2.18 to 2.31 Å, where O had 2 Te at 1.93 to 2.09 Å, and lies 0.3 Å off the site. Stiff modes rule the phonons' mean energy, so the Huang–Rhys factor is a lower bound. The hole is taken from its band's edge, though by this method it first traps itself in this crystal, by 0.48 eV, which would lower the zero-phonon line by as much. In our tests in GaN, this method's emission peaks were 0.15 to 0.9 eV too low.", "F₂ and O₂ are taken as no richer than at 1000 K and 1 bar, and all else is at 0 K. With the Fermi level less than 1.31 eV above the valence-band top, or less than 0.19 eV below the conduction-band bottom, its energy is below zero, so it would form until it had pushed the Fermi level back.", "Only the nearest neighbours are listed, so longer bonds may be left out. HSE06 often makes so wide a gap too narrow, by a few tenths of an eV or, in the widest, by over 2 eV, so levels may lie further from one edge or both than is given, and one just inside the true gap may be missed. The edges' error also passes into the formation energies of charged states, and of those with a shallow or localised carrier."], "on_the_method": {"known_error": "Twenty donors' levels were 0.15 eV from measured ones on average, but the seven deeper than 0.1 eV were 0.4 off and the worst 1.4; formation energies were 0.5 eV off for Schottky and Frenkel pairs, nearly all in halides, and a like calculation of neutral oxygen vacancies was 0.8 eV off."}}, "run_times": {"this_property": ["Our DFT code, r²SCAN single point (24 atoms, 36 k-points): 11 s on 4 vCPUs (Intel Xeon).", "Our DFT code, HSE06 single point with band energies (24 atoms, 36 k-points, bands at 1 k-point): 76 s on 16 vCPUs (AMD EPYC).", "Our DFT code, r²SCAN single point with band energies (24 atoms, 54 k-points, bands at 4 k-points): 13 s on 4 vCPUs (AMD EPYC).", "Our DFT code, r²SCAN DFPT Γ-point phonons, permittivity and Born charges with their ground state (24 atoms, 36 k-points, further k-points of its own for the field's response): 92 s on 16 vCPUs (AMD EPYC).", "pydefect, finite-size charge corrections, 13 runs: 2 to 3 s each on 4 vCPUs (AMD EPYC), summing to 31 s.", "Its runs, timed or not, include those on the perfect crystal, and any on an element, but not those behind its hull of competing phases."]}}